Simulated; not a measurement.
{"film": "amorphous In–Zn oxide (In:Zn = 5:1)", "defect": "an oxygen vacancy", "method": "Plane-wave PAW DFT in VASP 6.6.1, with the potentials In_d, Ga_d_GW, Zn, O and H, at 450 eV, in a periodic amorphous cell of about 72 metal atoms, made self-consistent at the one k-point (¼, ¼, ¼). Each run begins with a rough one in PBEsol, which in a charged cell gives a BRMIX warning, as it starts from neutral atoms. Every run is a single point at a structure that r²SCAN relaxed in our DFT code, in a cell that a learned potential had quenched. A defect's structure is a minimum from a search about one site. It needn't be the lowest there, nor its charge the stable one. The cell has one defect for about 100 O, and a uniform background cancels any charge. Its O are matched to the perfect film's by the least movement, which also names any vacant site, and a distance from the defect is from the nearest of that site and its H. The O K edge is the absorption of X-rays by one O's 1s electron, in the dipole approximation, as the mean of three polarisations. The cell is made self-consistent, without spin, with a whole 1s electron or half of one taken from that O and from the cell, in the meta-GGA r²SCAN or LAK. With that density held, the empty levels are found at four special k-points. A line's energy is its level, plus the cost in total energy of the whole hole in the same functional, plus one constant for each method, which puts crystalline ZnO's highest peak at 537.6 eV, the median of seven published spectra, which span 1.1 eV. Lines are Gaussians, 1 eV wide at half height, and there are no vibrations or excitations of a second electron. Everything is for 528 to 548 eV. The edge is where the cross-section first reaches 0.25 Mb, the mean energy is weighted by it, and a peak is a maximum that stands out by 3% of the highest. An initial-state shift is the depth of r²SCAN's 1s level with no hole, less the mean in the perfect cell. For that, the levels of the half of the atoms that lie furthest from the defect are aligned with the perfect cell's. The O is the hydroxyl's, or at a vacancy the one within 4 Å whose level the vacancy changes most, up or down. It's compared with the O at the same site of the perfect film. A film's spectrum would be the mean over all its O. The initial-state shifts aren't corrected for the charged defect's periodic images or background. In, Ga and Zn count as bonded to O within 2.65, 2.35 and 2.5 Å, and to H within 2.45, 2.2 and 2.25, and H to O within 1.3.", "film's_making": "The film is modelled by 7 cubic, periodic and stoichiometric cells of 174 atoms, with no surface and no hydrogen of their own. A learned potential cooled each from a melt, at 30 K/ps from 1,900 to 700 K, at no pressure. Most compositions were cooled more slowly, but those like this one then tend to crystallise. 1 more of this film's cells was dropped for beginning to crystallise. r²SCAN relaxed the cells to zero pressure, though a cube keeps a shear stress of about 1 GPa, and aged them: it put a vacancy (neutral, and +2) or a proton at each O, or a hydride beside each metal atom, relaxed, undid that and relaxed again, and kept any form that was over 0.04 eV lower with no O–O or metal–metal bond. A wider search can still find lower ones. A sputtered or ALD film isn't made so, and its structure may differ.", "known_errors": "At three sites in r²SCAN with a whole hole, a 3×3×3 mesh in place of the four k-points changed the cross-section by 1% on average, and moved the edge and peaks by at most 0.1 eV, though a faint peak can come or go. No larger cell was tried, and no second code has repeated a spectrum.", "lab_check": "Six measured peaks of crystalline β-Ga₂O₃, In₂O₃ and Mg(OH)₂ were compared with our nearest ones. On the scale that we had fixed beforehand, from the highest peaks of ZnO and MgO, r²SCAN's with a whole hole were 1.0 eV off on average, or 30% of the peaks' spacing, which misses our bar of 15%. That matched different peaks of MgO, so after seeing the spectra we set the scale here on ZnO alone. On it the miss is 0.5 eV (15%) with a whole hole in either functional, which is no fresh test. Half a hole does as well on the oxides, but gives no separate first peak in the hydroxide. The heights weren't checked, and we found no measured spectrum of a film like these or of a defect.", "series": "O K edges: oxygen vacancies in amorphous In–Zn oxide (In:Zn = 5:1)", "cell": {"name": "cell 5, site 153", "atoms_with_no_defect": "In60 Zn12 O102", "side_Å": 13.24, "film's_density_g/cm³": 6.63}, "charge": "+2", "metals_about_the_vacant_site_in_the_perfect_film": "In3", "atoms_within_4_Å_of_the_defect_or_described_below,_by_their_numbers_in_this_cell,_xyz_in_Å": "the vacant site: 0.00 0.00 0.00; O 126: -0.38 1.05 1.95; O 129: -1.31 0.47 -1.95; In 29: 0.60 1.48 -1.88; In 42: -2.59 0.46 -0.15; In 44: 1.51 -2.13 0.39; O 95: 0.38 -2.47 -1.40; O 172: 2.46 1.26 -0.95; O 158: -0.11 -2.69 1.54; O 109: 2.28 -0.48 2.06; O 169: -2.93 -1.56 0.30; O 153: 1.40 -0.19 -3.03; O 128: 0.05 3.27 -0.87; In 12: -0.28 -1.46 -3.06; In 18: -0.95 2.96 1.47; O 144: -2.46 2.54 0.06; O 156: 3.36 -1.29 -0.28; In 1: 3.52 0.64 0.71; In 45: -1.75 0.07 3.23; In 53: 1.36 0.89 3.34; O 103: -3.37 0.58 1.83", "O": "atom 129", "is": "the most changed O within 4 Å", "neighbours_(and_how_many_O_each_metal_has)": "In at 2.17 Å (5 O), In at 2.20 Å (5 O), In at 2.29 Å (5 O), In at 2.45 Å (5 O)", "from_the_defect_Å": 2.4, "in_the_perfect_film": "In at 2.18 Å (6 O), In at 2.23 Å (5 O), In at 2.28 Å (6 O), In at 2.29 Å (6 O)", "moved_from_there_Å": 0.36, "initial-state_shift_in_r²SCAN_eV": 0.98, "of_which_the_change_from_the_perfect_film_eV": 0.69, "absorption_in_the_perfect_film": {"cross-section_in_Mb_at_every_0.5_eV_from_528_eV": {"r²SCAN, whole hole": "0.00 0.00 0.00 0.00 0.01 0.04 0.12 0.30 0.57 0.88 1.02 1.07 1.06 0.84 0.61 0.54 0.54 0.60 0.70 0.71 0.68 0.64 0.59 0.55 0.52 0.46 0.40 0.35 0.33 0.31 0.30 0.31 0.34 0.37 0.37 0.33 0.31 0.30 0.29 0.31 0.35", "r²SCAN, half a hole": "0.00 0.00 0.00 0.01 0.04 0.09 0.20 0.36 0.63 0.88 1.01 1.17 1.20 0.96 0.73 0.65 0.66 0.78 0.87 0.89 0.88 0.82 0.76 0.72 0.66 0.57 0.49 0.43 0.39 0.36 0.35 0.38 0.43 0.44 0.40 0.37 0.34 0.32 0.34 0.37 0.38", "LAK, whole hole": "0.00 0.00 0.00 0.00 0.01 0.04 0.13 0.31 0.58 0.86 0.97 1.03 1.05 0.86 0.63 0.53 0.51 0.56 0.65 0.67 0.65 0.61 0.56 0.53 0.51 0.47 0.40 0.35 0.32 0.31 0.30 0.30 0.33 0.36 0.36 0.33 0.31 0.30 0.28 0.30 0.34"}, "peaks_in_eV_(and_Mb)": {"r²SCAN, whole hole": "533.7 (1.09), 537.3 (0.72), 544.7 (0.38)", "r²SCAN, half a hole": "533.8 (1.22), 537.5 (0.89), 544.3 (0.45)", "LAK, whole hole": "533.8 (1.06), 537.3 (0.68), 544.7 (0.37)"}, "edge_eV": {"r²SCAN, whole hole": 531.39, "r²SCAN, half a hole": 531.19, "LAK, whole hole": 531.36}, "mean_energy_eV": {"r²SCAN, whole hole": 537.98, "r²SCAN, half a hole": 538.03, "LAK, whole hole": 537.97}}, "absorption_with_the_defect": {"cross-section_in_Mb_at_every_0.5_eV_from_528_eV": {"r²SCAN, whole hole": "0.00 0.00 0.00 0.00 0.00 0.03 0.09 0.28 0.66 1.14 1.43 1.33 0.99 0.69 0.51 0.43 0.47 0.61 0.66 0.62 0.60 0.55 0.47 0.44 0.43 0.44 0.43 0.38 0.33 0.31 0.30 0.31 0.32 0.33 0.36 0.37 0.34 0.31 0.29 0.28 0.30", "r²SCAN, half a hole": "0.00 0.00 0.00 0.00 0.02 0.06 0.17 0.38 0.68 1.09 1.46 1.51 1.28 0.93 0.64 0.57 0.68 0.77 0.80 0.81 0.76 0.65 0.59 0.57 0.58 0.59 0.52 0.44 0.40 0.37 0.36 0.36 0.37 0.41 0.43 0.40 0.36 0.33 0.31 0.32 0.33", "LAK, whole hole": "0.00 0.00 0.00 0.00 0.01 0.04 0.11 0.31 0.73 1.19 1.40 1.24 0.93 0.67 0.50 0.42 0.48 0.59 0.61 0.58 0.56 0.52 0.45 0.43 0.42 0.44 0.44 0.38 0.32 0.30 0.30 0.31 0.33 0.34 0.36 0.36 0.33 0.30 0.29 0.28 0.28"}, "peaks_in_eV_(and_Mb)": {"r²SCAN, whole hole": "533.1 (1.44), 536.9 (0.66), 545.4 (0.37)", "r²SCAN, half a hole": "533.3 (1.53), 537.4 (0.81), 545.0 (0.43)", "LAK, whole hole": "533.0 (1.40), 536.8 (0.62), 545.2 (0.36)"}, "edge_eV": {"r²SCAN, whole hole": 531.45, "r²SCAN, half a hole": 531.23, "LAK, whole hole": 531.39}, "mean_energy_eV": {"r²SCAN, whole hole": 537.76, "r²SCAN, half a hole": 537.76, "LAK, whole hole": 537.72}}, "change_from_the_perfect_film_eV": {"edge": {"r²SCAN, whole hole": 0.06, "r²SCAN, half a hole": 0.03, "LAK, whole hole": 0.03}, "mean energy": {"r²SCAN, whole hole": -0.22, "r²SCAN, half a hole": -0.27, "LAK, whole hole": -0.25}}, "run_times": ["r²SCAN ground state, with core levels and field gradients, in VASP, 2 runs (173 to 174 atoms): 475 to 569 s each on 16 vCPUs (AMD EPYC).", "r²SCAN single point with a core hole, and its absorption at that density, in VASP, 2 runs (173 to 174 atoms): 1,976 to 2,014 s each on 16 vCPUs (AMD EPYC).", "r²SCAN single point with half a core hole, and its absorption at that density, in VASP, 2 runs (173 to 174 atoms): 1,648 to 2,007 s each on 16 vCPUs (AMD EPYC).", "LAK single point with a core hole, and its absorption at that density, in VASP, 2 runs (173 to 174 atoms): 1,672 to 4,586 s each on 16 vCPUs (AMD EPYC).", "LAK ground state, with core levels and field gradients, in VASP, 2 runs (173 to 174 atoms): 462 to 847 s each on 16 vCPUs (AMD EPYC)."]}